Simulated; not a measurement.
{"title": "A matched pair for the selective deposition of SiGe or Ge: GeH₄, with no inhibitor, on bare Si and on Al₂O₃", "precursor": "GeH₄ [germane]", "series": ["Selective deposition: each precursor, with no inhibitor, on two surfaces. The first is bare Si(100), with buckled dimers (p(2×2)), and the second is amorphous Al₂O₃ with 7.2 OH per nm²", "Selective deposition: GeH₄ [germane], with no inhibitor, on two surfaces. The first is bare Si(100), with buckled dimers (p(2×2)), and the second is each member in turn"], "method": "Plane-wave PAW DFT, on periodic slabs. Learned potentials quenched any glass and proposed the poses and paths, and r²SCAN+rVV10 refined the lowest, so it gives the structures, bond lengths and charges. The other functionals' energies are single points on those structures, with hybrids only where the slab has a gap. A lower pose or path may exist, and only a few sorts of first reaction were searched.", "known_errors": "Such calculations failed our test of whether they predict a measured selectivity. A kinetic rule, which we fixed beforehand, turned their energies into a call of growth on one surface, on the other, or with no selectivity. It was right for 22 of 50 published cases (44%), where always saying “no selectivity” is right for 25. Of the 25 selective cases it got 6 and had 3 backwards, and it called 9 of the other 25 selective. Where all the functionals agreed it was right for 19 of 38. On 24 further cases it got 11, as does that same guess. This tests the slabs, the energies and that rule together, and says nothing of any one energy's accuracy. The simpler comparisons of rates that are given here weren't tested themselves, and neither they nor the methods' agreement should be read as a forecast of whether or where a film grows. Each surface is one small, ideal patch, which is taken to stay as it is. A rate is that of the most reactive site that was found, however scarce, so a face with few such sites can seem as reactive as one with many. Steps, grain boundaries, dirt, later reactions, the precursor's decomposition in the gas and the growth of nuclei are left out, so a ratio of first steps' rates isn't a film's selectivity. This method's transition states missed our check against measurements: r²SCAN+rVV10 put 18 of 19, mostly of small molecules on silicon and metals, lower against the gas than experiments do, and was off by 0.38 eV on average (76% of their mean size, or 3.7 decades in a rate at 250 °C), and rev-vdW-DF2 by 0.30 eV (59%). A second check judged r²SCAN+rVV10's mean errors by pass marks that we fixed beforehand. Its measurements are mostly of small molecules, and its desorptions mostly of weakly bound ones, near 200 K. The 55 free-energy barriers to desorption from metals were 22% off, mostly too high, which passes, but is no better than guessing one value for all (rev-vdW-DF2 was 30% off, mostly too low, and misses). Without Au and Ag r²SCAN+rVV10's error is 32%, which would miss. The 31 on bare oxides and graphite were 18% off, which passes (rev-vdW-DF2 was 29% off, and misses). The 20 prefactors of desorption were 1.5 decades off, mostly too high, which only just passes, but is no better than guessing one value for all. The 16 free-energy barriers to a first reaction on metals were 26% off, mostly too low, which misses (rev-vdW-DF2 was 26% off, mostly too low, and misses). The 14 free-energy barriers to a layer's decomposition on metals were 51% off, mostly too high, which misses, and is no better than guessing one value for all (rev-vdW-DF2 was 50% off, and misses). The worst was four times too high, in a perfect layer that left its fragments no free site, and 3 more layers gave no value. The 10 chances that a precursor reacts at a collision were 4.2 decades off, too high in 8, which misses, and is no better than guessing one value for all (rev-vdW-DF2 was 4.0 decades off, too high in 8, and misses). About half of those references are our estimates from the dose that saturates a face, whereas the calculation is for its best site. The 12 chances that H₂ or CH₄ reacts at a collision with a metal were 1.6 decades off, too high in 12, which passes (rev-vdW-DF2 was 1.0 decades off, too high in 10, and passes). The 43 full layers' densities were 27% off, which misses. On metals the outcome was right for 42 of 43 molecules that react on heating, and 18 of 27 that leave whole, which misses. Another 5 of its slowest cases hadn't ended. No rate was checked for a precursor of Mo, Ru or Hf, on a native oxide, or for any precursor on a layer. The Al₂O₃ slab isn't in its lowest form. The values here count from the slab as it was prepared, unless they say otherwise.", "definitions": "Energies are electronic ones, in eV, with no zero-point term. A binding energy, a top and a reaction energy count from the surface and the molecule apart, and are negative where they lie lower. A reaction's top is its highest saddle, or what stands in for one, and its products may lie higher still. Its barrier is that top above the whole molecule's bound state, as it's given. No barrier was searched between that state and the gas or a path's start, so the desorption barrier is taken as the binding's size. A reaction's values are those of the site where its path was followed, and its product may lie lower at another. A table of the fastest reaction's rates takes each method's own fastest at each temperature. A star marks what is bound to the surface, and ·H a molecule or ligand that has taken up a hydrogen.", "rates": {"about": "Rates are by transition-state theory, from each named method's energies on r²SCAN+rVV10's structures, with a value for each temperature. The spread is the range of the methods' logarithms. rev-vdW-DF2 and optB88-vdW are close kin, so their agreement shows little. Gases are ideal, with their translation, rigid rotation, symmetry number and spin. Calculated vibrations are r²SCAN+rVV10's harmonic ones, of the whole molecule and of the surface's light atoms that it engages. A small imaginary one counts as real, and any under 50 cm⁻¹ is raised to that. Estimated vibrations come from a rule of ours, which turns a gas's rigid motions into soft vibrations and is fitted to calculated ones, so their prefactors are only typical ones. On 919 calculated states, most of them outside that fit, it misses the free energy's thermal part by 12% on average (about 13-fold in a rate at 280 °C), and by far more with bulky ligands, so it's shifted to match a like calculated state where there is one. Every site is taken to cover 0.2 nm², to match the calculated one, to ignore its neighbours and to trap each molecule that strikes it while it's empty. Desorption follows from that by detailed balance. “At once” marks a constant over kT/h, about 10¹³ s⁻¹, where this theory fails and no spread is given. A reaction's rate is how fast an unreacted site is converted for good, if that were its only reaction. A product can fall back until its by-product leaves, or until a further step uses it up, which is assumed to take a second. Only the time that a site spends unreacted is counted, so a rate can exceed that step's. The rate includes the wait for a molecule, so it can't exceed the collisions, and methods that all reach that limit may still differ on the barrier. Tunnelling, other conformers and a weakly bound molecule's free gliding are left out, so the spread isn't the whole error. These are single steps on an ideal face, and not rates of growth.", "celsius": [400, 500, 600], "pressures_Pa": {"precursor": 10}}, "surfaces": {"bare Si": {"is": "bare Si(100), with buckled dimers (p(2×2))", "note": "The p(2×2) buckling stands in for the real face's closely related c(4×2).", "slab's_band_edges_from_the_vacuum_eV": {"r²SCAN+rVV10": {"highest_filled": -5.35, "lowest_empty": -4.9}, "HSE06-D3(BJ)": {"highest_filled": -5.51, "lowest_empty": -4.7}}}, "Al₂O₃": {"is": "amorphous Al₂O₃ with 7.2 OH per nm²", "note": "This is one patch of 1.1 nm² of one glass, whose sites differ from each other and from other patches'.", "slab's_band_edges_from_the_vacuum_eV": {"r²SCAN+rVV10": {"highest_filled": -6.72, "lowest_empty": -2.14}, "HSE06-D3(BJ)": {"highest_filled": -7.6, "lowest_empty": -1.92}}}}, "precursor_on_the_clean_surfaces": {"bare Si": {"cell": "1.18 nm², 72 atoms before the gas, 2×2 k-points and 510 eV", "doubts": ["Scissions were searched for within a row of dimers. One across the trough between two rows is given only if a pose fell that way, and its top might be lower, as one molecule's was by 0.25 eV."], "whole_molecule": {"held_by": "one of its H, which bridges to the face's Si", "shortest_distances_Å": {"its H to the face's Si": 1.78}, "its_most_stretched_bond": "Ge–H, by 7%", "binding_energy_eV": {"r²SCAN+rVV10": -0.48, "rev-vdW-DF2": -0.42, "optB88-vdW": -0.48, "HSE06-D3(BJ)": -0.6, "spread": "0.18 eV (38%)"}, "vibrations": "calculated", "desorption": {"log10_prefactor_per_second_at_500_C": 14.4, "log10_rate_constant_per_second": {"r²SCAN+rVV10": [11.8, 12.2, 12.4], "rev-vdW-DF2": [12.2, 12.5, 12.7], "optB88-vdW": [11.9, 12.2, 12.4], "HSE06-D3(BJ)": [10.9, 11.4, 11.7], "spread": [1.3, 1.1, 1.0]}}}, "fastest_reaction_by_r²SCAN+rVV10_at_500_C": {"equation": "GeH₄ → GeH₃* + H* (one of its paths)", "sort": "scission of its Ge–H bond", "lengths_at_its_top_Å": {"Ge–H, parting": 1.81, "Ge–Si, forming": 2.97, "H–Si, forming": 1.6}, "barrier_eV": {"r²SCAN+rVV10": 0.35, "rev-vdW-DF2": 0.37, "optB88-vdW": 0.39, "HSE06-D3(BJ)": 0.4, "spread": "0.05 eV (14%)"}, "top_eV": {"r²SCAN+rVV10": -0.13, "rev-vdW-DF2": -0.06, "optB88-vdW": -0.09, "HSE06-D3(BJ)": -0.21, "spread": "0.15 eV (115%)"}, "reaction_energy_eV": {"r²SCAN+rVV10": -2.37, "rev-vdW-DF2": -2.14, "optB88-vdW": -2.23, "HSE06-D3(BJ)": -2.42, "spread": "0.28 eV (12%)"}, "vibrations": "calculated", "log10_prefactor_per_second_at_500_C": 12.4}, "log10_rate_of_the_fastest_reaction_per_site_per_second": {"r²SCAN+rVV10": [2.4, 2.3, 2.0], "rev-vdW-DF2": [1.8, 1.8, 0.9], "optB88-vdW": [2.1, 2.0, 1.4], "HSE06-D3(BJ)": [2.9, 2.8, 2.4], "spread": [1.1, 1.0, 1.5]}, "other_reactions": [{"equation": "GeH₄ → GeH₃* + H* (one of its paths)", "doubts": ["Some of these results are doubtful; see the notes after them."], "r²SCAN+rVV10": {"reaction_energy_eV": -2.2}, "notes_on_the_results": {"doubts": ["No path was found.", "Its reaction energy is that of a lower form of the product, to which no way was calculated."]}}]}, "Al₂O₃": {"cell": "1.11 nm², 111 atoms before the gas, 1×1 k-points and 540 eV", "doubts": ["Some of these results are doubtful; see the notes after them."], "whole_molecule": {"held_by": "no bond or hydrogen bond, going by distances", "shortest_distances_Å": {"its Ge to the face's O": 3.05}, "bader_charge_of_the_bound_molecule_e": 0.01, "binding_energy_eV": {"r²SCAN+rVV10": -0.43, "rev-vdW-DF2": -0.33, "optB88-vdW": -0.45, "HSE06-D3(BJ)": -0.51, "ωB97M-V": -0.48, "spread": "0.18 eV (42%)"}, "vibrations": "calculated", "desorption": {"log10_prefactor_per_second_at_500_C": 14.1, "log10_rate_constant_per_second": {"r²SCAN+rVV10": [12.2, 12.5, 12.6], "rev-vdW-DF2": [13.0, 13.1, 13.2], "optB88-vdW": [12.1, 12.3, 12.5], "HSE06-D3(BJ)": [11.6, 11.9, 12.2], "ωB97M-V": [11.8, 12.1, 12.3], "spread": [1.4, 1.2, 1.0]}}}, "fastest_reaction_by_r²SCAN+rVV10_at_500_C": {"equation": "O–H* + GeH₄ → O–GeH₃* + H₂", "doubts": ["Its top is the highest structure on the lowest way through all that DFT's search calculated, and may be no true saddle.", "Some of these results are doubtful; see the notes after them."], "sort": "exchange of its H with the face's O–H", "lengths_at_its_top_Å": {"O–H, parting": 1.17, "Ge–H, parting": 1.9, "H–H, forming": 1.06, "Ge–O, forming": 1.97}, "barrier_eV": {"r²SCAN+rVV10": 1.32, "rev-vdW-DF2": 1.29, "optB88-vdW": 1.31, "HSE06-D3(BJ)": 1.37, "ωB97M-V": 1.53, "spread": "0.24 eV (18%)"}, "top_eV": {"r²SCAN+rVV10": 0.89, "rev-vdW-DF2": 0.96, "optB88-vdW": 0.87, "HSE06-D3(BJ)": 0.86, "ωB97M-V": 1.05, "spread": "0.19 eV (21%)"}, "reaction_energy_with_the_by_product_in_the_gas_eV": {"r²SCAN+rVV10": -0.27, "rev-vdW-DF2": -0.23, "optB88-vdW": -0.34, "HSE06-D3(BJ)": -0.27, "ωB97M-V": -0.25, "spread": "0.11 eV (41%)"}, "desorption_barrier_of_the_by_product_eV": {"r²SCAN+rVV10": 0.14, "rev-vdW-DF2": 0.11, "optB88-vdW": 0.15, "HSE06-D3(BJ)": 0.14, "ωB97M-V": 0.16, "spread": "0.05 eV (36%)"}, "vibrations": "calculated", "log10_prefactor_per_second_at_500_C": 11.3, "notes_on_the_results": {"doubts": ["An approximate top stands in for its transition state, so its rate is rough."]}}, "log10_rate_of_the_fastest_reaction_per_site_per_second": {"r²SCAN+rVV10": [-5.7, -4.8, -4.1], "rev-vdW-DF2": [-6.2, -5.2, -4.5], "optB88-vdW": [-5.5, -4.6, -3.9], "HSE06-D3(BJ)": [-5.5, -4.6, -3.9], "ωB97M-V": [-6.9, -5.8, -5.0], "spread": [1.4, 1.2, 1.1]}, "other_reactions": [{"equation": "GeH₄ → GeH₃* + H*", "r²SCAN+rVV10": {"top_eV": 0.99, "reaction_energy_eV": 0.8}, "notes_on_the_results": {"doubts": ["At 500 °C its product mostly falls back."]}}, {"equation": "GeH₄ → GeH₃* + H*, with the H going to the face's O", "doubts": ["Some of these results are doubtful; see the notes after them."], "r²SCAN+rVV10": {"top_eV": 1.15, "reaction_energy_eV": 0.19}, "notes_on_the_results": {"doubts": ["At 500 °C its product mostly falls back.", "Its reaction energy is that of a lower form of the product, to which no way was calculated."]}}], "notes_on_the_results": {"doubts": ["One of the face's protons moved to, or well towards, another atom under the bound molecule. The binding includes that, and no barrier to it was searched for."]}}}, "comparison": {"about": "These are calculated steps on ideal slabs, and no forecast of whether or where a film grows, even where the methods agree. A rule that we built on such steps called 22 of 50 published cases of selective deposition rightly (44%), where always saying “no selectivity” gets 25. What follows comes from the same states as the rates above. The precursor's uptake is how often an empty site gains it for at least a second. Where the bound molecule stays that long, every collision is assumed to count, less any that a calculated saddle before that state turns back. Otherwise it's the collisions times the chance of its likeliest reaction that leaves its central atom there. It has a range where a product can fall back or carry that atom off, or where the whole molecule, if it ignored its neighbours, would fill most sites but leaves within a second, as the further step that uses that state up takes a second or no time. Where r²SCAN+rVV10 has a by-product leave within that second, its calculated exit is the further step, and gives no range.", "log10_of_the_precursor's_uptake_on_bare Si_over_that_on_Al₂O₃": {"r²SCAN+rVV10": [8.1, 7.1, 6.1], "rev-vdW-DF2": ["6.9 to 8.1", "5.8 to 7.0", "4.2 to 5.4"], "optB88-vdW": ["6.6 to 7.6", "5.6 to 6.7", "4.2 to 5.4"], "HSE06-D3(BJ)": [8.4, 7.4, 6.3], "spread": [1.8, 1.8, 2.1]}, "at_500_C": "By r²SCAN+rVV10, on bare Si the precursor is taken up by reacting (GeH₄ → GeH₃* + H* (one of its paths)), at about 10^2 s⁻¹. On bare Si a reaction whose path wasn't found could be faster. On Al₂O₃ the precursor is taken up by reacting (O–H* + GeH₄ → O–GeH₃* + H₂), at very roughly 10^-5 s⁻¹. On Al₂O₃ the top is approximate, so the rate is rough. Its calculated uptake is at least tenfold faster on bare Si by all 4 methods."}, "run_times": {"about": "Measured hours of all the calculations that this pair draws on, most of which other records share. A card is a GPU.", "programs": ["dft", "dft", "PET-MAD-S 1.6.0", "simple-dftd3 1.7"], "r²SCAN+rVV10": {"core_hours": 108.34}, "rev-vdW-DF2": {"core_hours": 6.72}, "optB88-vdW": {"core_hours": 7.7}, "HSE06-D3(BJ)": {"core_hours": 30.63}, "ωB97M-V": {"core_hours": 39.18, "card_hours": 0.01}, "searches, and other runs": {"core_hours": 104.14, "card_hours": 0.09}}}